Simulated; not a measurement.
{"formula": "Ni2Rh2IrPt2", "space_group": "C2/m", "property": "magnetic ground state among collinear orders", "method": {"name": "r²SCAN", "program": "dft", "known_error": "On metals of V to Ni other than oxides and halides in our tests, it told rightly whether a magnet has a net moment or is an antiferromagnet in 82 of 96, made strong magnets' net moments 14% too large on average, and gave moments to 13 of 22 that have no magnetic order. Its competing phases and elements may have used any of our builds. Put on one zero, their energies agreed within 0.13 meV per atom in nine of ten, but about one magnetic run in fifty ended in another state."}, "notes": ["The moments are spins alone, and a site's is that within a sphere whose radius is about 0.4 of its atom's shortest bond.", "The values with spin–orbit coupling rest on a further run, with no atom moved and the spins started along c. All the others leave it out.", "Moments that are too large can reverse the polarisation's sign, as they do in iron.", "In our tests r²SCAN made most magnetic metals' net moments too large, a few by over half. A weak moment can be several times too large, and even a large one may not be real."], "caution": "Some of these results are doubtful; see the notes after them.", "structure": {"cell": {"a": 8.473, "b": 3.762, "c": 6.009, "beta": 97.55}, "sites": [["Ni", "4i", 0.2839, 0, 0.8683], ["Rh", "4i", 0.4297, 0, 0.2759], ["Ir", "2a", 0, 0, 0], ["Pt", "4i", 0.1456, 0, 0.4174]], "relaxed_in": "r²SCAN", "starting_structure": "a calculated one from the Alexandria database"}, "values": {"magnetic_order": "ferromagnetic", "kind_of_order_is_decided_in_this_method": true, "net_moment_μB_per_formula_unit": 4.14, "magnetisation_T": 0.51, "site_moments_μB": {"Ni": 1.0, "Rh": 0.62, "Ir": 0.64, "Pt": 0.22}, "spin_polarisation_at_fermi_level_percent": -6, "with_spin_orbit": {"sizes_of_spin_moments_μB": {"Ni": 0.97, "Rh": 0.58, "Ir": 0.57, "Pt": 0.2}, "net_spin_moment_μB_per_formula_unit": 3.89}, "without_it_on_the_same_k_points": {"sizes_of_spin_moments_μB": {"Ni": 1.01, "Rh": 0.62, "Ir": 0.64, "Pt": 0.22}, "net_spin_moment_μB_per_formula_unit": 4.17}, "list_of_orders": [{"order": "parallel spins", "energy_meV_per_magnetic_atom": 0}, {"order": "spins opposed in none of the Ni–Ni pairs at 2.57 Å, all of the Rh–Rh pairs at 2.80 Å and all of the Ni–Ni pairs at 6.01 Å (0.5 μB on Rh)", "energy_meV_per_magnetic_atom": 12.1}, {"order": "spins opposed in all of the Ni–Ni pairs at 2.57 Å and none at 6.01 Å (0.7 μB on Ni, no moment on Rh and no moment on Ir)", "energy_meV_per_magnetic_atom": 27}]}, "ground_state": {"method": "r²SCAN", "program": "dft", "energy_above_hull_meV_per_atom": 80}, "notes_on_the_results": {"notes": ["By their coarse meshes of k-points, the list's energies can be several meV off.", "The polarisation is averaged over about 0.1 eV, and is negative since it favours the minority spin.", "This is the lowest state found from 26 collinear starts. The list's distances and energies, per Ni or Rh or Ir atom, are from rougher runs with fewer k-points, on the structure relaxed from parallel spins. With the two compared states relaxed and with the full k-points, the best other state lies 11.2 meV per Ni or Rh or Ir atom higher. The list leaves out further states, from +29 up."]}}